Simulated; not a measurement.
{"material": "amorphous Zn₀.₈Ta₀.₂O₁.₃ on Si", "family": "amorphous insulators on silicon, germanium and other cubic channels", "design": {"channel": "Si", "host": "Zn", "guest": "Ta", "share": 0.2, "nitrogen": 0}, "what": "one cell of amorphous Zn₀.₈Ta₀.₂O₁.₃", "formula": "Ta10Zn40O65", "method": "Quenched from the melt with the learned potential PET-MAD, which also gave the vibrations, and relaxed with its cell in r²SCAN (our DFT code). The gap with vibrations is from one snapshot, so its difference from the gap at rest is noisy. A gap is at Γ. It passes over one filled level for every 20 anions, and up to as many empty ones that are spread over fewer than ten atoms. The optical permittivity is from r²SCAN in VASP.", "check_against_measurements": {"summary": "This method failed its check, against internal photoemission from one group on 12 channels and photoemission from seven groups on silicon. Between channels, a change in the insulator's conduction edge over the channel's valence edge was 0.68 eV off (root mean square), where 0.5 was allowed and predicting no change gives 0.70. A change of insulator was 0.69 eV off for electrons, against 0.64, and 0.87 for holes, against 0.92. Without silica, both were about twice as far off as predicting no change. Against internal photoemission, the conduction edges of insulators other than silica lay 0.5 eV too low on silicon, on average, and 0.5 eV too high on germanium. Barriers for holes were 0.7 eV too high on average, and Al₂O₃'s and HfO₂'s on silicon 0.9 to 2.3 eV too high. Nine of the alloy channels weren't compared, SiGe among them. The channel's gap, which the barrier for electrons subtracts, is unchecked, as are the density, the permittivity and the bonds.", "properties": {}}, "caveats": ["By our own rule, a cell is partly crystallised if its cations' strongest Bragg peak is over half a perfect crystal's. Glassy ones have 0.15 to 0.4 of it, and some lie between.", "The hybrid's gaps of these glasses can miss those of real films by about 2 eV either way. Silica's is 9.9 eV against a measured 8.9 (Afanas'ev and Stesmans, 2000)."], "quench_ps": 15.6, "partly_crystallised": false, "density_g_cm3": 6.15, "optical_permittivity_zz": 3.894, "gap_ev": {"r2scan": 2.46, "hse06": 3.68, "dielectric_dependent_pbe0": 4.481, "dielectric_dependent_pbe0_with_vibrations": 4.283}, "cations": {"Ta": {"anions_around": 5.4, "median_bond_angstrom": 1.952}, "Zn": {"anions_around": 4.075, "median_bond_angstrom": 1.977}}, "largest_force_left_ev_angstrom": 0.032, "structure_from_learned_potential": {"lattice_angstrom": [[11.383, 0.0, 0.0], [0.0, 11.383, 0.0], [0.0, 0.0, 11.383]], "sites_fractional": [["O", 0.4949, 0.0993, 0.2085], ["O", 0.8768, 0.3021, 0.9556], ["O", 0.1428, 0.8624, 0.9439], ["O", 0.5803, 0.7287, 0.5323], ["Zn", 0.8255, 0.6093, 0.8795], ["O", 0.2591, 0.3388, 0.5193], ["O", 0.035, 0.0305, 0.8178], ["Zn", 0.7062, 0.0846, 0.5424], ["Zn", 0.6502, 0.1179, 0.2828], ["Zn", 0.6569, 0.5993, 0.6301], ["O", 0.0565, 0.6705, 0.1436], ["Ta", 0.3502, 0.1701, 0.8445], ["Zn", 0.5504, 0.8929, 0.4497], ["Zn", 0.7691, 0.2796, 0.0756], ["Zn", 0.1661, 0.6206, 0.7773], ["O", 0.4707, 0.3587, 0.6221], ["Ta", 0.4178, 0.2592, 0.496], ["Zn", 0.124, 0.029, 0.9625], ["Zn", 0.0611, 0.8796, 0.3906], ["Zn", 0.3356, 0.1053, 0.28], ["O", 0.2911, 0.6836, 0.1847], ["O", 0.5132, 0.5823, 0.7223], ["O", 0.728, 0.1237, 0.1198], ["O", 0.2749, 0.2214, 0.7089], ["Zn", 0.2078, 0.3659, 0.1835], ["Zn", 0.8285, 0.6494, 0.4089], ["O", 0.814, 0.6367, 0.5841], ["O", 0.8673, 0.8797, 0.0054], ["O", 0.0938, 0.9326, 0.5794], ["O", 0.9184, 0.7957, 0.4241], ["O", 0.0791, 0.1671, 0.6003], ["Ta", 0.7387, 0.3832, 0.4499], ["O", 0.2316, 0.6034, 0.9367], ["Zn", 0.5571, 0.413, 0.9349], ["Zn", 0.493, 0.3779, 0.2044], ["O", 0.8998, 0.8821, 0.7192], ["Zn", 0.2769, 0.433, 0.9538], ["Zn", 0.9846, 0.8444, 0.8698], ["O", 0.0384, 0.4141, 0.5611], ["O", 0.2169, 0.1721, 0.9429], ["O", 0.703, 0.2741, 0.3363], ["O", 0.327, 0.0044, 0.786], ["O", 0.4971, 0.8339, 0.794], ["O", 0.3259, 0.9468, 0.2046], ["Zn", 0.054, 0.2619, 0.9615], ["Zn", 0.193, 0.0616, 0.5162], ["O", 0.5297, 0.575, 0.9908], ["Zn", 0.3954, 0.458, 0.7296], ["O", 0.7677, 0.3292, 0.6031], ["O", 0.4077, 0.3358, 0.8772], ["Zn", 0.5376, 0.6828, 0.8624], ["Zn", 0.1781, 0.7752, 0.5747], ["Zn", 0.2847, 0.8443, 0.8397], ["Zn", 0.5628, 0.1725, 0.0665], ["O", 0.3534, 0.4177, 0.1119], ["Zn", 0.7097, 0.8065, 0.9957], ["O", 0.645, 0.9693, 0.658], ["O", 0.8575, 0.4812, 0.7727], ["O", 0.6719, 0.9893, 0.3905], ["O", 0.1196, 0.4001, 0.0341], ["Ta", 0.4799, 0.9669, 0.7048], ["Zn", 0.9333, 0.7716, 0.5962], ["O", 0.7079, 0.7299, 0.8364], ["Ta", 0.5425, 0.6447, 0.3817], ["O", 0.0185, 0.118, 0.0749], ["O", 0.5938, 0.8798, 0.0887], ["O", 0.8565, 0.1579, 0.7323], ["O", 0.3381, 0.1165, 0.4552], ["O", 0.283, 0.7383, 0.7035], ["O", 0.226, 0.4555, 0.7382], ["O", 0.8662, 0.0354, 0.5322], ["Zn", 0.4244, 0.6986, 0.6171], ["O", 0.6239, 0.498, 0.4679], ["Zn", 0.5957, 0.2644, 0.6892], ["Zn", 0.1494, 0.6351, 0.2788], ["Zn", 0.6546, 0.6035, 0.1459], ["Zn", 0.0692, 0.5579, 0.0056], ["O", 0.503, 0.133, 0.7554], ["O", 0.4216, 0.9151, 0.5618], ["Ta", 0.0519, 0.1276, 0.2455], ["Zn", 0.3152, 0.8089, 0.3026], ["O", 0.0292, 0.3125, 0.785], ["Ta", 0.8389, 0.3141, 0.7918], ["O", 0.4354, 0.3335, 0.3547], ["Ta", 0.446, 0.9482, 0.0856], ["O", 0.3945, 0.5968, 0.4627], ["O", 0.0604, 0.665, 0.6472], ["O", 0.2052, 0.1997, 0.2205], ["Ta", 0.9747, 0.0463, 0.6662], ["Zn", 0.8347, 0.9433, 0.3863], ["O", 0.7776, 0.645, 0.0496], ["Zn", 0.2888, 0.4774, 0.4267], ["O", 0.4476, 0.0819, 0.9801], ["O", 0.522, 0.5485, 0.2371], ["Zn", 0.2087, 0.7463, 0.0497], ["O", 0.9263, 0.0025, 0.2551], ["O", 0.1313, 0.0267, 0.3552], ["Zn", 0.8584, 0.0197, 0.0962], ["O", 0.3703, 0.8386, 0.9931], ["Zn", 0.0218, 0.3978, 0.3913], ["O", 0.5706, 0.1851, 0.5242], ["O", 0.9813, 0.2549, 0.3116], ["O", 0.1589, 0.4696, 0.3174], ["Zn", 0.9459, 0.536, 0.6366], ["Zn", 0.7343, 0.8532, 0.7299], ["Ta", 0.142, 0.3253, 0.6595], ["O", 0.982, 0.6682, 0.9062], ["O", 0.1844, 0.7597, 0.4004], ["O", 0.6737, 0.326, 0.83], ["Zn", 0.9219, 0.7354, 0.0813], ["O", 0.6077, 0.337, 0.0827], ["O", 0.4807, 0.7894, 0.3281], ["O", 0.697, 0.6731, 0.3114], ["O", 0.8643, 0.4747, 0.3922], ["Zn", 0.3986, 0.5865, 0.1036]]}, "structure_after_r2scan": {"lattice_angstrom": [[11.395, 0.006, 0.501], [0.006, 11.269, -0.115], [0.501, -0.115, 11.513]], "sites_fractional": [["O", 0.4834, 0.0905, 0.1996], ["O", 0.864, 0.2967, 0.9778], ["O", 0.1389, 0.8622, 0.9493], ["O", 0.5737, 0.7276, 0.5292], ["Zn", 0.8273, 0.6098, 0.8838], ["O", 0.2624, 0.3397, 0.5223], ["O", 0.0348, 0.0344, 0.8261], ["Zn", 0.7429, 0.0933, 0.5604], ["Zn", 0.6229, 0.0977, 0.2883], ["Zn", 0.6498, 0.5987, 0.6209], ["O", 0.0536, 0.6733, 0.1468], ["Ta", 0.3523, 0.1734, 0.8453], ["Zn", 0.5648, 0.8881, 0.4504], ["Zn", 0.7604, 0.2931, 0.1178], ["Zn", 0.15, 0.6213, 0.7777], ["O", 0.4761, 0.3304, 0.6011], ["Ta", 0.4202, 0.2717, 0.4597], ["Zn", 0.12, 0.0296, 0.9668], ["Zn", 0.0673, 0.8827, 0.4059], ["Zn", 0.3178, 0.1072, 0.2643], ["O", 0.2915, 0.6862, 0.1792], ["O", 0.5084, 0.5693, 0.7158], ["O", 0.7238, 0.1249, 0.1394], ["O", 0.27, 0.2228, 0.7245], ["Zn", 0.2003, 0.3763, 0.1858], ["Zn", 0.8286, 0.6443, 0.4255], ["O", 0.8071, 0.6458, 0.6016], ["O", 0.8623, 0.8746, 0.0201], ["O", 0.1108, 0.9301, 0.5827], ["O", 0.9245, 0.7888, 0.4306], ["O", 0.0941, 0.1625, 0.6076], ["Ta", 0.7191, 0.3721, 0.418], ["O", 0.2264, 0.6081, 0.9289], ["Zn", 0.5583, 0.4084, 0.9287], ["Zn", 0.482, 0.3849, 0.1887], ["O", 0.9077, 0.8796, 0.7333], ["Zn", 0.2833, 0.4492, 0.9574], ["Zn", 0.9848, 0.8416, 0.8788], ["O", 0.0325, 0.3986, 0.577], ["O", 0.2219, 0.1679, 0.9563], ["O", 0.7403, 0.395, 0.2518], ["O", 0.3374, 0.0034, 0.792], ["O", 0.4968, 0.8182, 0.7671], ["O", 0.3104, 0.9437, 0.1937], ["Zn", 0.0572, 0.2636, 0.9746], ["Zn", 0.2062, 0.0618, 0.5102], ["O", 0.5253, 0.5706, 0.9735], ["Zn", 0.3962, 0.4401, 0.7157], ["O", 0.7311, 0.2649, 0.5477], ["O", 0.4067, 0.3412, 0.8689], ["Zn", 0.5345, 0.6809, 0.8549], ["Zn", 0.1823, 0.7627, 0.5699], ["Zn", 0.2827, 0.8428, 0.8366], ["Zn", 0.5737, 0.1603, 0.062], ["O", 0.3461, 0.4315, 0.1084], ["Zn", 0.7055, 0.7882, 0.0162], ["O", 0.663, 0.9743, 0.6675], ["O", 0.857, 0.4721, 0.7791], ["O", 0.6827, 0.0022, 0.4089], ["O", 0.1163, 0.4047, 0.0422], ["Ta", 0.4912, 0.9693, 0.7019], ["Zn", 0.9355, 0.7716, 0.6015], ["O", 0.7077, 0.7311, 0.8513], ["Ta", 0.5351, 0.6444, 0.3792], ["O", 0.0132, 0.1239, 0.0862], ["O", 0.5815, 0.8778, 0.0893], ["O", 0.8654, 0.1658, 0.7282], ["O", 0.3494, 0.1233, 0.4346], ["O", 0.273, 0.7396, 0.7007], ["O", 0.226, 0.4603, 0.7298], ["O", 0.8924, 0.0153, 0.5407], ["Zn", 0.4232, 0.6924, 0.6294], ["O", 0.6168, 0.4913, 0.4677], ["Zn", 0.6062, 0.2706, 0.6826], ["Zn", 0.1428, 0.6388, 0.2764], ["Zn", 0.708, 0.5567, 0.1881], ["Zn", 0.0653, 0.5601, 0.007], ["O", 0.5077, 0.1396, 0.7419], ["O", 0.4383, 0.9468, 0.559], ["Ta", 0.0397, 0.1284, 0.2558], ["Zn", 0.3212, 0.8097, 0.2955], ["O", 0.0346, 0.3107, 0.8049], ["Ta", 0.8489, 0.3093, 0.8199], ["O", 0.3913, 0.3656, 0.3333], ["Ta", 0.439, 0.9479, 0.0737], ["O", 0.3898, 0.5951, 0.4664], ["O", 0.0561, 0.6574, 0.6396], ["O", 0.1902, 0.2084, 0.2245], ["Ta", 0.9873, 0.0412, 0.6751], ["Zn", 0.8395, 0.934, 0.3953], ["O", 0.783, 0.6361, 0.0601], ["Zn", 0.275, 0.4834, 0.4223], ["O", 0.4588, 0.0812, 0.97], ["O", 0.5303, 0.5545, 0.2336], ["Zn", 0.2128, 0.7455, 0.0471], ["O", 0.928, 0.9939, 0.2581], ["O", 0.1256, 0.0347, 0.3604], ["Zn", 0.8569, 0.0214, 0.1073], ["O", 0.3723, 0.8347, 0.9798], ["Zn", 0.0121, 0.3889, 0.4105], ["O", 0.583, 0.2479, 0.3864], ["O", 0.9539, 0.2487, 0.3313], ["O", 0.1426, 0.475, 0.3286], ["Zn", 0.935, 0.5322, 0.633], ["Zn", 0.7388, 0.8537, 0.7444], ["Ta", 0.1455, 0.3258, 0.666], ["O", 0.9887, 0.6605, 0.8971], ["O", 0.1877, 0.7586, 0.3988], ["O", 0.6788, 0.3201, 0.8211], ["Zn", 0.9198, 0.7383, 0.0958], ["O", 0.5962, 0.3276, 0.0702], ["O", 0.4822, 0.7935, 0.333], ["O", 0.7058, 0.6667, 0.3271], ["O", 0.8567, 0.4677, 0.4365], ["Zn", 0.4166, 0.5964, 0.1051]]}, "run_times": ["r²SCAN and HSE06 on the channel's crystal in our DFT code (8 atoms): 26 s on 16 vCPUs (Intel Xeon).", "melt, quench and vibrations of the glass with PET-MAD, 6 runs (115 atoms): 2,824 to 3,117 s each on 4 vCPUs (AMD EPYC).", "r²SCAN relaxation of the glass in our DFT code, 6 runs (115 atoms): 147 to 1,244 s each on 16 vCPUs (AMD EPYC, Intel Xeon).", "levels of the glass in our DFT code, once with HSE06 and twice with dielectric-dependent PBE0, 6 runs (115 atoms): 307 to 850 s each on 16 vCPUs (AMD EPYC, Intel Xeon).", "melt and quench of the insulator on the channel with PET-MAD, 10 runs (242 atoms): 612 to 1,762 s each on 16 vCPUs (AMD EPYC, Intel Xeon).", "r²SCAN relaxation of the stack in our DFT code, 10 runs (242 atoms): 184 to 852 s each on 16 vCPUs (AMD EPYC, Intel Xeon)."]}